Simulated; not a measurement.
{"formula": "Pd2CuIn", "space_group": "I4/mmm", "property": "orbital make-up of the electronic states", "method": {"name": "r²SCAN, with Löwdin's projections of the states", "program": "our DFT code", "known_error": "In our tests on 61 crystals, our DFT code and VASP agreed within 0.05 eV on a centre and 1 point on a share nine times in ten, but another choice of orbitals often changes a share by 10 to 60% of itself, and typically moves a centre by 0.1 eV, or by 0.3 for an early metal's d and 0.7 for a metal's p."}, "notes": ["Our DFT code projects the states on free atoms' orbitals, made orthogonal by Löwdin's method, and our own script averages over energy, so counts and shares are approximate.", "A shell's centre is the mean energy of the middle 80% of its filled states, over all its element's atoms, and its marks are the means around their 10% and 90% points. Its count includes its share of the bonds, so a formally empty shell has one too.", "Energies are from the Fermi level, and states are counted down to −12 eV, or −17 for In 5s and In 5p. A shell may have gaps between its marks, so its centre is a mean and needn't be a level. Weight in a distant band can pull a mark far out, and the centre too.", "Densities of states are of both spins, and are converged to about 5%, except beside narrow peaks and in dips. Those at the Fermi level are averaged over about 0.1 eV, so beside a steep edge they take in its tail.", "The rest of the states lies in shells that aren't named, such as most elements' outer s, or in no orbital, as between the atoms. Most metals' empty p shells aren't projected on, so their neighbours' counts and shares take in part of that weight.", "These states are calculated without spin–orbit coupling, which would split In 5p."], "caution": "The crystal's structure or ground state is in some doubt; see the notes after the results.", "values": {"filled_shells": {"Pd 4d": {"electrons_per_atom": 9.4, "centre_eV": -3.15, "lower_mark_eV": -4.8, "upper_mark_eV": -1.6}, "Cu 3d": {"electrons_per_atom": 9.8, "centre_eV": -2.52, "lower_mark_eV": -4.0, "upper_mark_eV": -1.5}, "In 5s": {"electrons_per_atom": 1.2, "centre_eV": -6.39, "lower_mark_eV": -8.3, "upper_mark_eV": -1.5}, "In 5p": {"electrons_per_atom": 2.2, "centre_eV": -3.78, "lower_mark_eV": -6.2, "upper_mark_eV": -0.7}}, "states_at_the_fermi_level_per_eV_per_atom": 0.24, "mean_states_per_eV_per_atom_in_ranges_from_the_fermi_level": {"−1.5 to 0 eV": 0.55, "−0.3 to 0 eV": 0.24, "0 to 0.3 eV": 0.24, "0 to 1.5 eV": 0.31}, "shares_at_the_fermi_level_percent": {"In 5p": 35, "Pd 4d": 29, "Cu 3d": 11, "In 5s": 7, "the rest": 19}, "states_at_the_fermi_level_per_eV_per_atom_of_its_element": {"Pd 4d": 0.14, "Cu 3d": 0.1, "In 5s": 0.065, "In 5p": 0.33}}, "structure": {"cell": {"a": 4.095, "c": 7.264}, "sites": [["Pd", "4d", 0, 0.5, 0.25], ["Cu", "2a", 0, 0, 0], ["In", "2b", 0, 0, 0.5]], "relaxed_in": "r²SCAN", "starting_structure": "a calculated one from the Open Quantum Materials Database"}, "ground_state": {"method": "r²SCAN", "program": "our DFT code", "energy_above_hull_meV_per_atom": 0, "magnetic_order": "none"}, "notes_on_the_results": {"notes": ["Within 1.5 eV of the Fermi level the density of states, per eV and atom and averaged over about 0.1 eV, is highest (2.12) at the lower end of that range. Within 1.5 eV of the Fermi level it is lowest (0.24) at the Fermi level.", "The remaining notes are on the crystal's structure and ground state.", "Learned potentials relaxed some other structures of this formula and put them higher, and DFT didn't calculate them, so one may still be lower."]}, "run_times": {"this_property": ["Our DFT code, r²SCAN single point with density of states (4 atoms, 10×10×10 k-mesh, 18×18×18 k-mesh for the density of states): 28 s on 4 vCPUs (AMD EPYC)."]}}